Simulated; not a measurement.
{"series": "added X (1.3 per nm², or 1/8 for each (1×1) cell of the unreconstructed face), on bare NbN(100)", "what_changes": "the halogen X", "about": "These values are gathered from the members' own records, and the series may have further members that aren't given here. A pair of members is compared in the methods that have both. The methods disagree on it if two put it in opposite orders, each by more than any stated margin, and it's otherwise too close to tell if one is within that margin. Signs are counted likewise. A percentage is null where the mean size is within the margin. Agreement between methods doesn't show that they're right.", "quantities": [{"quantity": "the mean energy of 1/2 X₂(g) → X(surface), in eV", "methods_and_checks": ["r²SCAN+rVV10, on the lowest structures that a search on learned potentials and DFT's relaxations found. A mean or a change counts from the starting surface. RPBE and rev-vdW-DF2 are single points on the r²SCAN+rVV10 structures and lattice, and of those only rev-vdW-DF2 has dispersion. The cell keeps the untreated lattice, so a modified layer can be strained. Energies have no zero-point, thermal or spin–orbit terms, and none is a barrier. These values haven't been checked against measurements."], "members": [{"member": "F", "note": "The added atoms lie on the surface, and break none of its back bonds.", "r²SCAN+rVV10": -4.53, "RPBE": -3.99, "rev-vdW-DF2": -4.24}, {"member": "Cl", "note": "The added atoms lie on the surface, and break none of its back bonds.", "r²SCAN+rVV10": -2.82, "RPBE": -2.21, "rev-vdW-DF2": -2.51}, {"member": "Br", "note": "The added atoms lie on the surface, and break none of its back bonds.", "r²SCAN+rVV10": -2.51, "RPBE": -1.87, "rev-vdW-DF2": -2.21}, {"member": "I", "note": "The added atoms lie on the surface, and break none of its back bonds.", "r²SCAN+rVV10": -2.11, "RPBE": -1.44, "rev-vdW-DF2": -1.83}], "agreement": {"margin": 0.03, "all methods": {"on_each_member's_sign": {"agree": 4, "disagree": 0}, "on_each_pair's_order": {"agree": 6, "disagree": 0}}, "RPBE against r²SCAN+rVV10": {"on_each_member's_sign": {"agree": 4, "disagree": 0}, "on_each_pair's_order": {"agree": 6, "disagree": 0}, "mean_difference": 0.615, "mean_absolute_difference_as_percent_of_the_mean_size": 20.6, "mean_absolute_difference_in_changes_between_members_as_percent_of_their_mean_size": 5.5}, "rev-vdW-DF2 against r²SCAN+rVV10": {"on_each_member's_sign": {"agree": 4, "disagree": 0}, "on_each_pair's_order": {"agree": 6, "disagree": 0}, "mean_difference": 0.295, "mean_absolute_difference_as_percent_of_the_mean_size": 9.9, "mean_absolute_difference_in_changes_between_members_as_percent_of_their_mean_size": 1.3}}}, {"quantity": "the change of the work function, in eV", "methods_and_checks": ["r²SCAN+rVV10, on the lowest structures that a search on learned potentials and DFT's relaxations found. A mean or a change counts from the starting surface. RPBE and rev-vdW-DF2 are single points on the r²SCAN+rVV10 structures and lattice, and of those only rev-vdW-DF2 has dispersion. The cell keeps the untreated lattice, so a modified layer can be strained. Energies have no zero-point, thermal or spin–orbit terms, and none is a barrier. These values haven't been checked against measurements."], "members": [{"member": "F", "r²SCAN+rVV10": 0.71, "RPBE": 0.71, "rev-vdW-DF2": 0.67}, {"member": "Cl", "r²SCAN+rVV10": 1.16, "RPBE": 1.15, "rev-vdW-DF2": 1.06}, {"member": "Br", "r²SCAN+rVV10": 1.28, "RPBE": 1.26, "rev-vdW-DF2": 1.15}, {"member": "I", "r²SCAN+rVV10": 1.41, "RPBE": 1.4, "rev-vdW-DF2": 1.25}], "agreement": {"margin": 0.03, "all methods": {"on_each_member's_sign": {"agree": 4, "disagree": 0}, "on_each_pair's_order": {"agree": 6, "disagree": 0}}, "RPBE against r²SCAN+rVV10": {"on_each_member's_sign": {"agree": 4, "disagree": 0}, "on_each_pair's_order": {"agree": 6, "disagree": 0}, "mean_difference": -0.01, "mean_absolute_difference_as_percent_of_the_mean_size": 0.9, "mean_absolute_difference_in_changes_between_members_as_percent_of_their_mean_size": 2.7}, "rev-vdW-DF2 against r²SCAN+rVV10": {"on_each_member's_sign": {"agree": 4, "disagree": 0}, "on_each_pair's_order": {"agree": 6, "disagree": 0}, "mean_difference": -0.107, "mean_absolute_difference_as_percent_of_the_mean_size": 9.4, "mean_absolute_difference_in_changes_between_members_as_percent_of_their_mean_size": 17.6}}}, {"quantity": "the energy to take off NbX(g), in eV", "methods_and_checks": ["r²SCAN+rVV10. Each value is one local removal from the lowest structure that a search found, with ligands from within 5 Å. What stays behind was only relaxed, so a value is an upper bound, and can jump by several eV between members with the atom that was within reach and how well its hole heals. All the methods share those structures, so their agreement doesn't make such a jump a trend in etching. None has been checked against a measurement. RPBE and rev-vdW-DF2 are single points on the r²SCAN+rVV10 structures and lattice, and of those only rev-vdW-DF2 has dispersion. The cell keeps the untreated lattice, so a modified layer can be strained. Energies have no zero-point, thermal or spin–orbit terms, and none is a barrier."], "members": [{"member": "F", "note": "Bonds cut: 5 Nb–N. It had 1 of its 1 ligand already.", "r²SCAN+rVV10": 8.1, "RPBE": 7.02, "rev-vdW-DF2": 8.55}, {"member": "Cl", "note": "Bonds cut: 5 Nb–N. It had 1 of its 1 ligand already.", "r²SCAN+rVV10": 8.17, "RPBE": 6.99, "rev-vdW-DF2": 8.64}, {"member": "Br", "note": "Bonds cut: 5 Nb–N. It had 1 of its 1 ligand already.", "r²SCAN+rVV10": 8.24, "RPBE": 7.02, "rev-vdW-DF2": 8.71}, {"member": "I", "note": "Bonds cut: 5 Nb–N. It had 1 of its 1 ligand already.", "r²SCAN+rVV10": 8.34, "RPBE": 7.06, "rev-vdW-DF2": 8.81}], "agreement": {"margin": 0.03, "all methods": {"on_each_member's_sign": {"agree": 4, "disagree": 0}, "on_each_pair's_order": {"agree": 3, "disagree": 0, "too_close_to_tell": 3}}, "RPBE against r²SCAN+rVV10": {"on_each_member's_sign": {"agree": 4, "disagree": 0}, "on_each_pair's_order": {"agree": 3, "disagree": 0, "too_close_to_tell": 3}, "mean_difference": -1.19, "mean_absolute_difference_as_percent_of_the_mean_size": 14.5, "mean_absolute_difference_in_changes_between_members_as_percent_of_their_mean_size": 81.0}, "rev-vdW-DF2 against r²SCAN+rVV10": {"on_each_member's_sign": {"agree": 4, "disagree": 0}, "on_each_pair's_order": {"agree": 6, "disagree": 0}, "mean_difference": 0.465, "mean_absolute_difference_as_percent_of_the_mean_size": 5.7, "mean_absolute_difference_in_changes_between_members_as_percent_of_their_mean_size": 7.6}}}]}